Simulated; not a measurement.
{"material": "Ge₀.₉₃₇₅Sn₀.₀₆₂₅/Si₀.₁₅₆₂₅Ge₀.₈₄₃₇₅ on Ge(001)", "family": "junctions of silicon, germanium and tin", "design": {"substrate": "Ge", "face": "001", "first": "Ge0.9375Sn0.0625", "second": "Si0.15625Ge0.84375"}, "junction": "Ge₀.₉₃₇₅Sn₀.₀₆₂₅/Si₀.₁₅₆₂₅Ge₀.₈₄₃₇₅ on Ge(001)", "substrate": "Ge", "face": "001", "method": "VASP. Each layer is strained to the substrate's lattice and relaxed in r²SCAN+rVV10. Its band edges are HSE06's, plus the shift that spin–orbit coupling gives the valence edge in r²SCAN. A superlattice of the two, relaxed in r²SCAN, lines them up. An alloy's conduction edge is the centre of its lowest unfolded valley. Its valence edge comes from the centre of its cell's three top levels, split again by the standard three-band formula, with its parents' calculated splitting under this strain and the cell's own strength of spin–orbit coupling.", "check_against_measurements": {"summary": "Against 19 measured junctions on (001), the barrier for holes missed by 0.10 eV on average, which passed narrowly. Most were measured by only one laboratory each, 17 have pure silicon as one side, and only three differ in tin, by up to 10%. The four barriers for electrons all join silicon to alloys with at most 35% germanium, so those in germanium-rich or tin alloys are unchecked, as are junctions of germanium with its tin alloys, the (110) face and the gaps.", "properties": {"barrier for holes": {"bar": "met", "least_change_taken_as_resolved": "0.2 eV"}, "barrier for electrons": {"bar": "missed, with only four measured junctions against the six needed, though those were 0.05 eV off on average", "least_change_taken_as_resolved": "0.2 eV"}}}, "limits": "The atoms are at rest and the interfaces abrupt. Each layer is taken as coherent and uniform, whether or not it could be grown so. This method's gaps are mostly too small, by up to about 0.3 eV in cubic III–V compounds, 0.5 in cubic II–VI ones and 0.9 in ZnO, so it can close a narrow gap that is really open. Against the centre of the top levels in cells of 256 atoms, in r²SCAN without spin–orbit coupling, an alloy's valence edge was mostly within 0.04 eV, but up to 0.12 too low in alloys of very unlike anions, whose highest, partly localised level lay up to 0.18 above it. The small cell also mixes the valleys, so the conduction edge can lie 0.3 eV above the cell's lowest level, and is then uncertain by about 0.1.", "definition": "A barrier is the step in energy that a carrier meets in passing from the first layer into the second, as the mean of the superlattice's two interfaces. For electrons it is the second layer's conduction edge less the first's, and for holes the first layer's valence edge less the second's.", "barriers_eV": {"HSE06": {"electrons": 0.071, "holes": 0.182}, "HSE06 with spin–orbit coupling": {"electrons": 0.071, "holes": 0.227}}, "alignment_as_calculated": "of type I, with both carriers in the first layer, though its smaller barrier is near enough to zero for the method's error to change the type", "first_layer": {"material": "Ge0.9375Sn0.0625", "cell": "one special quasirandom structure of 32 atoms", "unstrained_a_by_Vegards_law_A": 5.705, "mean_strain_in_plane_percent": -0.96, "strain_along_growth_axis_percent": 0.88, "mean_tensile_stress_in_plane_GPa": -1.5, "mean_bond_lengths_A": {"Ge–Ge": 2.447, "Ge–Sn": 2.57}, "band_gap_eV": {"HSE06": 0.653, "HSE06 with spin–orbit coupling": 0.546}, "HSE06_valleys_above_conduction_edge_eV": {"L": [0.0, 0.01, 0.01, 0.0], "Γ": [0.0], "Δ": [0.22, 0.22, 0.38], "X": [0.34, 0.39, 0.52]}, "splitting_of_top_two_valence_bands_from_its_parents_under_this_strain_eV": 0.082, "small_cells_own_highest_level_above_the_valence_edge_eV": 0.011, "structure_before_relaxing": {"cell_A": [[7.99, 0.0, 0.0], [0.0, 7.99, 0.0], [0.0, 0.0, 11.514]], "symbols": ["Ge", "Ge", "Ge", "Ge", "Ge", "Ge", "Ge", "Ge", "Ge", "Ge", "Ge", "Ge", "Ge", "Ge", "Ge", "Ge", "Ge", "Ge", "Ge", "Ge", "Ge", "Sn", "Ge", "Ge", "Ge", "Ge", "Ge", "Ge", "Ge", "Ge", "Ge", "Sn"], "positions_A": [[0.0, 0.0, 0.72], [1.998, 0.0, 2.159], [1.998, 1.998, 3.598], [0.0, 1.998, 5.038], [0.0, 0.0, 6.477], [1.998, 0.0, 7.916], [1.998, 1.998, 9.355], [0.0, 1.998, 10.795], [0.0, 3.995, 0.72], [1.998, 3.995, 2.159], [1.998, 5.993, 3.598], [0.0, 5.993, 5.038], [0.0, 3.995, 6.477], [1.998, 3.995, 7.916], [1.998, 5.993, 9.355], [0.0, 5.993, 10.795], [3.995, 0.0, 0.72], [5.993, 0.0, 2.159], [5.993, 1.998, 3.598], [3.995, 1.998, 5.038], [3.995, 0.0, 6.477], [5.993, 0.0, 7.916], [5.993, 1.998, 9.355], [3.995, 1.998, 10.795], [3.995, 3.995, 0.72], [5.993, 3.995, 2.159], [5.993, 5.993, 3.598], [3.995, 5.993, 5.038], [3.995, 3.995, 6.477], [5.993, 3.995, 7.916], [5.993, 5.993, 9.355], [3.995, 5.993, 10.795]]}, "structure_after_relaxing": {"cell_A": [[7.99, 0.0, 0.0], [0.0, 7.99, 0.0], [0.0, 0.0, 11.511]], "symbols": ["Ge", "Ge", "Ge", "Ge", "Ge", "Ge", "Ge", "Ge", "Ge", "Ge", "Ge", "Ge", "Ge", "Ge", "Ge", "Ge", "Ge", "Ge", "Ge", "Ge", "Ge", "Sn", "Ge", "Ge", "Ge", "Ge", "Ge", "Ge", "Ge", "Ge", "Ge", "Sn"], "positions_A": [[0.002, 0.001, 0.717], [1.983, 0.017, 2.181], [1.981, 2.015, 3.597], [0.015, 2.013, 5.012], [0.079, 0.014, 6.373], [1.977, 0.02, 7.878], [1.995, 2.0, 9.352], [0.015, 2.014, 10.815], [0.02, 3.995, 0.738], [1.982, 3.98, 2.182], [1.997, 5.977, 3.576], [0.015, 5.974, 5.012], [0.0, 3.975, 6.456], [1.981, 3.98, 7.89], [1.915, 5.997, 9.266], [0.024, 5.976, 10.805], [3.996, 0.086, 0.798], [6.01, 0.017, 2.181], [6.009, 1.998, 3.618], [3.978, 2.013, 5.013], [3.909, -0.001, 6.396], [6.004, 0.015, 7.895], [5.988, 2.08, 9.439], [3.975, 2.018, 10.827], [3.981, 3.916, 0.821], [6.011, 3.98, 2.182], [5.992, 5.993, 3.597], [3.978, 5.976, 5.013], [3.995, 3.993, 6.477], [6.009, 3.971, 7.9], [6.085, 5.9, 9.352], [3.98, 5.982, 10.81]]}}, "second_layer": {"material": "Si0.15625Ge0.84375", "cell": "one special quasirandom structure of 32 atoms", "unstrained_a_by_Vegards_law_A": 5.616, "mean_strain_in_plane_percent": 0.61, "strain_along_growth_axis_percent": -0.6, "mean_tensile_stress_in_plane_GPa": 1.0, "mean_bond_lengths_A": {"Ge–Ge": 2.449, "Si–Ge": 2.409, "Si–Si": 2.371}, "band_gap_eV": {"HSE06": 0.906, "HSE06 with spin–orbit coupling": 0.844}, "HSE06_valleys_above_conduction_edge_eV": {"L": [0.0, 0.01, 0.0, 0.01], "Δ": [0.13, 0.13, 0.0], "X": [0.24, 0.26, 0.14], "Γ": [0.35]}, "splitting_of_top_two_valence_bands_from_its_parents_under_this_strain_eV": 0.058, "small_cells_own_highest_level_above_the_valence_edge_eV": 0.003, "structure_before_relaxing": {"cell_A": [[7.99, 0.0, 0.0], [0.0, 7.99, 0.0], [0.0, 0.0, 11.168]], "symbols": ["Si", "Ge", "Ge", "Ge", "Si", "Ge", "Ge", "Ge", "Ge", "Ge", "Ge", "Ge", "Si", "Ge", "Ge", "Ge", "Ge", "Ge", "Si", "Si", "Ge", "Ge", "Ge", "Ge", "Ge", "Ge", "Ge", "Ge", "Ge", "Ge", "Ge", "Ge"], "positions_A": [[0.0, 0.0, 0.698], [1.998, 0.0, 2.094], [1.998, 1.998, 3.49], [0.0, 1.998, 4.886], [0.0, 0.0, 6.282], [1.998, 0.0, 7.678], [1.998, 1.998, 9.074], [0.0, 1.998, 10.47], [0.0, 3.995, 0.698], [1.998, 3.995, 2.094], [1.998, 5.993, 3.49], [0.0, 5.993, 4.886], [0.0, 3.995, 6.282], [1.998, 3.995, 7.678], [1.998, 5.993, 9.074], [0.0, 5.993, 10.47], [3.995, 0.0, 0.698], [5.993, 0.0, 2.094], [5.993, 1.998, 3.49], [3.995, 1.998, 4.886], [3.995, 0.0, 6.282], [5.993, 0.0, 7.678], [5.993, 1.998, 9.074], [3.995, 1.998, 10.47], [3.995, 3.995, 0.698], [5.993, 3.995, 2.094], [5.993, 5.993, 3.49], [3.995, 5.993, 4.886], [3.995, 3.995, 6.282], [5.993, 3.995, 7.678], [5.993, 5.993, 9.074], [3.995, 5.993, 10.47]]}, "structure_after_relaxing": {"cell_A": [[7.99, 0.0, 0.0], [0.0, 7.99, 0.0], [0.0, 0.0, 11.165]], "symbols": ["Si", "Ge", "Ge", "Ge", "Si", "Ge", "Ge", "Ge", "Ge", "Ge", "Ge", "Ge", "Si", "Ge", "Ge", "Ge", "Ge", "Ge", "Si", "Si", "Ge", "Ge", "Ge", "Ge", "Ge", "Ge", "Ge", "Ge", "Ge", "Ge", "Ge", "Ge"], "positions_A": [[-0.005, 0.009, 0.712], [1.97, 0.006, 2.082], [2.013, 1.993, 3.518], [-0.028, 1.998, 4.908], [-0.004, 0.005, 6.274], [1.973, 0.009, 7.64], [1.983, 1.993, 9.065], [-0.0, 1.969, 10.492], [-0.005, 3.986, 0.712], [1.997, 3.99, 2.106], [1.984, 5.998, 3.495], [-0.001, 5.993, 4.932], [-0.004, 3.99, 6.275], [1.969, 3.986, 7.647], [1.987, 5.997, 9.059], [-0.005, 6.021, 10.498], [4.0, 0.004, 0.703], [6.02, 0.032, 2.107], [5.979, 1.993, 3.517], [4.022, 1.993, 4.856], [4.001, 0.032, 6.251], [6.018, 0.004, 7.647], [6.007, 1.993, 9.065], [3.995, 1.997, 10.453], [3.999, 3.991, 0.703], [5.992, 3.963, 2.129], [6.006, 5.997, 3.495], [3.996, 5.997, 4.877], [4.0, 3.963, 6.251], [6.022, 3.991, 7.654], [6.003, 5.997, 9.059], [3.999, 5.993, 10.459]]}}, "superlattice_before_relaxing": {"cell_A": [[7.99, 0.0, 0.0], [0.0, 7.99, 0.0], [0.0, 0.0, 34.013]], "symbols": ["Ge", "Ge", "Ge", "Ge", "Ge", "Ge", "Ge", "Ge", "Ge", "Ge", "Ge", "Ge", "Ge", "Ge", "Ge", "Ge", "Ge", "Ge", "Ge", "Ge", "Ge", "Sn", "Ge", "Ge", "Ge", "Ge", "Ge", "Ge", "Ge", "Ge", "Ge", "Sn", "Ge", "Ge", "Ge", "Ge", "Ge", "Ge", "Ge", "Ge", "Ge", "Ge", "Ge", "Ge", "Ge", "Ge", "Ge", "Ge", "Si", "Ge", "Ge", "Ge", "Si", "Ge", "Ge", "Ge", "Ge", "Ge", "Ge", "Ge", "Si", "Ge", "Ge", "Ge", "Ge", "Ge", "Si", "Si", "Ge", "Ge", "Ge", "Ge", "Ge", "Ge", "Ge", "Ge", "Ge", "Ge", "Ge", "Ge", "Si", "Ge", "Ge", "Ge", "Ge", "Ge", "Ge", "Ge", "Ge", "Ge", "Si", "Si", "Ge", "Ge", "Ge", "Ge"], "positions_A": [[0.002, 0.001, 0.717], [1.983, 0.017, 2.181], [1.981, 2.015, 3.597], [0.015, 2.013, 5.012], [0.079, 0.014, 6.373], [1.977, 0.02, 7.878], [1.995, 2.0, 9.352], [0.015, 2.014, 10.815], [0.02, 3.995, 0.738], [1.982, 3.98, 2.182], [1.997, 5.977, 3.576], [0.015, 5.974, 5.012], [0.0, 3.975, 6.456], [1.981, 3.98, 7.89], [1.915, 5.997, 9.266], [0.024, 5.976, 10.805], [3.996, 0.086, 0.798], [6.01, 0.017, 2.181], [6.009, 1.998, 3.618], [3.978, 2.013, 5.013], [3.909, 7.989, 6.396], [6.004, 0.015, 7.895], [5.988, 2.08, 9.439], [3.975, 2.018, 10.827], [3.981, 3.916, 0.821], [6.011, 3.98, 2.182], [5.992, 5.993, 3.597], [3.978, 5.976, 5.013], [3.995, 3.993, 6.477], [6.009, 3.971, 7.9], [6.085, 5.9, 9.352], [3.98, 5.982, 10.81], [0.002, 0.001, 12.228], [1.983, 0.017, 13.692], [1.981, 2.015, 15.108], [0.015, 2.013, 16.523], [0.02, 3.995, 12.249], [1.982, 3.98, 13.693], [1.997, 5.977, 15.087], [0.015, 5.974, 16.523], [3.996, 0.086, 12.308], [6.01, 0.017, 13.692], [6.009, 1.998, 15.129], [3.978, 2.013, 16.524], [3.981, 3.916, 12.332], [6.011, 3.98, 13.692], [5.992, 5.993, 15.108], [3.978, 5.976, 16.524], [7.985, 0.009, 17.978], [1.97, 0.006, 19.348], [2.013, 1.993, 20.784], [7.963, 1.998, 22.174], [7.986, 0.005, 23.54], [1.973, 0.009, 24.906], [1.983, 1.993, 26.331], [7.99, 1.969, 27.758], [7.985, 3.986, 17.978], [1.997, 3.99, 19.372], [1.984, 5.998, 20.761], [7.989, 5.993, 22.198], [7.986, 3.99, 23.541], [1.969, 3.986, 24.913], [1.987, 5.997, 26.325], [7.986, 6.021, 27.764], [4.0, 0.004, 17.969], [6.02, 0.032, 19.373], [5.979, 1.993, 20.783], [4.022, 1.993, 22.122], [4.001, 0.032, 23.517], [6.018, 0.004, 24.913], [6.007, 1.993, 26.331], [3.995, 1.997, 27.719], [3.999, 3.991, 17.969], [5.992, 3.963, 19.396], [6.006, 5.997, 20.761], [3.996, 5.997, 22.143], [4.0, 3.963, 23.517], [6.022, 3.991, 24.92], [6.003, 5.997, 26.325], [3.999, 5.993, 27.725], [7.985, 0.009, 29.143], [1.97, 0.006, 30.513], [2.013, 1.993, 31.949], [7.963, 1.998, 33.339], [7.985, 3.986, 29.143], [1.997, 3.99, 30.537], [1.984, 5.998, 31.926], [7.989, 5.993, 33.363], [4.0, 0.004, 29.134], [6.02, 0.032, 30.537], [5.979, 1.993, 31.948], [4.022, 1.993, 33.287], [3.999, 3.991, 29.134], [5.992, 3.963, 30.56], [6.006, 5.997, 31.926], [3.996, 5.997, 33.308]]}, "superlattice_after_relaxing": {"cell_A": [[7.99, 0.0, 0.0], [0.0, 7.99, 0.0], [0.0, 0.0, 34.013]], "symbols": ["Ge", "Ge", "Ge", "Ge", "Ge", "Ge", "Ge", "Ge", "Ge", "Ge", "Ge", "Ge", "Ge", "Ge", "Ge", "Ge", "Ge", "Ge", "Ge", "Ge", "Ge", "Sn", "Ge", "Ge", "Ge", "Ge", "Ge", "Ge", "Ge", "Ge", "Ge", "Sn", "Ge", "Ge", "Ge", "Ge", "Ge", "Ge", "Ge", "Ge", "Ge", "Ge", "Ge", "Ge", "Ge", "Ge", "Ge", "Ge", "Si", "Ge", "Ge", "Ge", "Si", "Ge", "Ge", "Ge", "Ge", "Ge", "Ge", "Ge", "Si", "Ge", "Ge", "Ge", "Ge", "Ge", "Si", "Si", "Ge", "Ge", "Ge", "Ge", "Ge", "Ge", "Ge", "Ge", "Ge", "Ge", "Ge", "Ge", "Si", "Ge", "Ge", "Ge", "Ge", "Ge", "Ge", "Ge", "Ge", "Ge", "Si", "Si", "Ge", "Ge", "Ge", "Ge"], "positions_A": [[-0.006, 0.004, 0.773], [2.009, 0.009, 2.17], [2.01, 2.026, 3.56], [0.02, 2.019, 4.968], [0.082, 0.022, 6.351], [1.973, 0.023, 7.874], [1.993, 2.003, 9.352], [0.018, 2.019, 10.818], [-0.016, 3.989, 0.752], [2.012, 3.986, 2.116], [2.008, 5.964, 3.553], [0.022, 5.971, 4.996], [0.002, 3.971, 6.438], [1.977, 3.979, 7.887], [1.912, 5.996, 9.263], [0.027, 5.973, 10.808], [4.004, 0.029, 0.739], [5.984, 0.001, 2.187], [5.981, 2.0, 3.602], [3.975, 2.017, 5.018], [3.904, 7.99, 6.395], [6.006, 0.017, 7.89], [5.988, 2.084, 9.443], [3.97, 2.025, 10.835], [4.013, 3.966, 0.705], [5.98, 3.993, 2.176], [5.982, 5.989, 3.607], [3.972, 5.971, 5.018], [3.992, 3.994, 6.483], [6.013, 3.97, 7.895], [6.086, 5.897, 9.354], [3.975, 5.976, 10.817], [0.003, 0.001, 12.221], [1.977, 0.016, 13.691], [1.966, 1.98, 15.149], [-0.006, 1.963, 16.582], [0.029, 3.996, 12.264], [1.97, 3.98, 13.753], [1.987, 6.01, 15.127], [-0.013, 6.028, 16.559], [3.993, 0.088, 12.309], [6.014, 0.019, 13.681], [6.024, 1.991, 15.127], [4.0, 1.992, 16.515], [3.967, 3.916, 12.363], [6.019, 3.979, 13.698], [6.0, 6.001, 15.096], [4.006, 5.999, 16.522], [7.98, 0.003, 17.96], [1.972, 0.004, 19.326], [2.014, 1.994, 20.764], [7.964, 1.998, 22.161], [7.988, 0.005, 23.532], [1.973, 0.009, 24.905], [1.983, 1.994, 26.334], [7.992, 1.97, 27.771], [7.982, 3.994, 17.951], [1.999, 3.993, 19.346], [1.987, 5.998, 20.745], [7.99, 5.992, 22.186], [7.988, 3.99, 23.533], [1.969, 3.986, 24.911], [1.987, 5.996, 26.329], [7.987, 6.018, 27.777], [4.005, 0.004, 17.943], [6.018, 0.031, 19.359], [5.979, 1.995, 20.768], [4.022, 1.994, 22.11], [4.001, 0.033, 23.512], [6.02, 0.004, 24.911], [6.009, 1.993, 26.335], [3.995, 1.997, 27.724], [4.002, 3.991, 17.934], [5.99, 3.966, 19.375], [6.004, 5.996, 20.749], [3.995, 5.997, 22.135], [4.001, 3.963, 23.512], [6.025, 3.991, 24.917], [6.004, 5.996, 26.33], [3.999, 5.992, 27.731], [7.988, 0.008, 29.161], [1.976, 0.005, 30.533], [2.023, 1.988, 31.98], [7.958, 1.992, 33.348], [7.987, 3.985, 29.168], [2.005, 3.988, 30.564], [1.995, 6.0, 31.955], [7.985, 5.996, 33.369], [3.999, 0.004, 29.141], [6.015, 0.032, 30.55], [5.971, 1.986, 31.97], [4.028, 1.985, 33.336], [4.0, 3.99, 29.145], [5.986, 3.962, 30.584], [5.996, 6.002, 31.947], [4.001, 6.004, 33.357]]}, "run_times": ["r²SCAN+rVV10 relaxation of a strained layer in VASP, 2 runs (32 atoms): 1,433 to 1,551 s each on 16 vCPUs (AMD EPYC, Intel Xeon).", "r²SCAN and HSE06 levels of a strained layer in VASP, 2 runs (32 atoms): 3,013 to 3,669 s each on 16 vCPUs (AMD EPYC).", "r²SCAN levels of a strained layer, without and with spin–orbit coupling, in VASP, 2 runs (32 atoms): 853 to 1,397 s each on 16 vCPUs (AMD EPYC, Intel Xeon).", "r²SCAN relaxation of the superlattice in VASP (96 atoms): 1,016 s on 60 vCPUs (Intel Xeon)."]}